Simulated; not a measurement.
{"formula": "As2O5", "space_group": "P4_12_12", "property": "relaxed structure and ground state", "method": {"name": "RPBE", "program": "dft", "in_general": "The crystal is relaxed with density functional theory in a plane-wave PAW code, using RPBE, a GGA functional, with spin. DFT starts from a learned potential's guess (PET-MAD or PET-OMat) where that lies near the starting structure, and from the starting structure too where the guess goes far. A few collinear magnetic orders are tried wherever a moment survives, and the relaxation keeps the starting symmetry unless such an order lowers it. All this is at 0 K, for perfectly ordered crystals, without zero-point energy, spin–orbit coupling, a Hubbard U or long-range dispersion forces."}, "structure": {"cell": {"a": 8.82, "c": 4.749}, "sites": [["As", "4a", 0.0967, 0.0967, 0], ["As", "4a", 0.7162, 0.7162, 0], ["O", "4a", 0.4441, 0.4441, 0], ["O", "8b", 0.0256, 0.7543, 0.671], ["O", "8b", 0.1553, 0.2647, 0.7685]], "relaxed_in": "RPBE", "starting_structure": "a measured one from the Crystallography Open Database", "before_relaxation": {"space_group": "P2_12_12_1", "cell": {"a": 4.626, "b": 8.45, "c": 8.646}, "sites": [["As", "4a", 0.116, 0.0326, 0.2836], ["As", "4a", 0.1216, 0.6525, 0.9015], ["O", "4a", 0.05, 0.0061, 0.4743], ["O", "4a", 0.0951, 0.3166, 0.5403], ["O", "4a", 0.1329, 0.1061, 0.7547], ["O", "4a", 0.1683, 0.5155, 0.3324], ["O", "4a", 0.2112, 0.2257, 0.251]]}}, "values": {"volume_Å3_per_atom": 13.19, "density_g_per_cm3": 4.13, "formation_energy_eV_per_atom": -0.881, "band_gap_eV": 1.3, "least_direct_gap_eV": 1.3, "magnetic_order": "none"}, "measured": ["Measured at an unlisted temperature, in space group P2_12_12_1: a = 4.626 Å, b = 8.450 Å and c = 8.646 Å (Jansen, Angewandte Chemie, 1977; COD 9012846). The relaxed volume is 9.3% larger. The relaxed crystal is more symmetric than the measured one: its cell's shape differs by strains of up to 1.3%, and its atoms are displaced by up to 0.21 Å."], "notes_on_the_results": {"notes": ["Relaxed As₂O₅: space group P4_12_12, 28 atoms in the primitive cell, 13.19 Å³ per atom, 4.13 g/cm³", "The crystal began in space group P2_12_12_1 with 28 atoms in the primitive cell, and ended within 0.03 Å of this higher symmetry.", "Neighbours: As1 has 6 O (2 at 1.83, 2 at 1.88 and 2 at 1.92 Å) [AsO₆ octahedron, angles 82 to 98°]. As2 has 4 O (2 at 1.71 and 2 at 1.74 Å) [AsO₄ tetrahedron, angles 99 to 118°]. O1 has 2 As at 1.83 Å (135° apart). O2 has 2 As at 1.74 and 1.88 Å (123° apart). O3 has 2 As at 1.71 and 1.92 Å (133° apart).", "Formation energy: −0.881 eV per atom, from grey As (space group R-3m) and O₂ molecules.", "Magnetism: no moments survive from a start with parallel spins.", "Band gap (RPBE): 1.30 eV, direct, at Γ."]}, "run_times": {"this_calculation": ["RPBE single point (28 atoms, 45 k-points, spin-polarised): 58 s on 4 vCPUs (AMD EPYC).", "RPBE relaxation, 2 runs (28 atoms): 9 s (108 k-points, 2 steps) and 11 s (45 k-points, 9 steps) on 16 vCPUs (AMD EPYC).", "RPBE relaxation (28 atoms, 24 k-points, 7 steps): 60 s on 4 vCPUs (AMD EPYC).", "RPBE single point with band energies (28 atoms, 24 k-points, bands at 52 k-points): 12 s on 16 vCPUs (AMD EPYC).", "RPBE single point with band energies (28 atoms, 24 k-points, bands at 4 k-points): 26 s on 4 vCPUs (AMD EPYC).", "Together these used 18 vCPU-minutes."]}}